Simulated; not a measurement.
{"formula": "InBr3", "space_group": "R-3", "property": "point defect", "of": {"defect": "interstitial Cu"}, "method": {"name": "HSE06 supercell at one k-point, with the atoms held where r²SCAN+rVV10 left them after a search in PBEsol, and corrected for its size", "program": "VASP 6.6.1, with our DFT code for the band gap and the permittivities, and pydefect 0.10.1 for the correction"}, "notes": ["Charges from +3 to −1 were calculated, in a supercell of 48 atoms whose images lie 12.0 Å apart. There, at one mean-value k-point, away from Γ, VASP relaxed 17 defect structures with PBEsol, and then, with r²SCAN+rVV10, the best at each charge that the defect held. A relaxation stops, often at its first step in the second functional, once it is predicted to gain under 4 meV more in the first or 8 meV in the second, and that gain is counted. One that runs out of steps may have up to 50 meV left. The size correction (after Kumagai and Oba) uses a static permittivity of 4.3 to 8.5 by axis.", "VASP then ran HSE06 on five of the defect's structures and on the perfect cell, with the atoms held. Those are the states that were stable in r²SCAN or might become so, with any other spin that lay lowest in PBEsol but that neither of the two could hold, and the hybrid hasn't tested any other charge. The valence-band top is the perfect cell's highest level, moved by r²SCAN's step from its k-point to the true top, and the gap of 3.8 eV is HSE06's by our DFT code.", "Where Cu has a partly filled d or f shell, its levels are less sure, since its structures and spins come from semilocal functionals, and a hybrid too can misplace such a shell.", "Each charge's spin was chosen at a k-point that splits degenerate levels, and in PBEsol unless another came close there, so a higher one may be the true one. Only the nearest neighbours are listed, so longer bonds may be left out.", "The remaining notes are on the crystal's structure and ground state.", "The gap of a halide in r²SCAN+rVV10 is typically 25 to 35% too narrow, by our tests."], "caution": "Some of these results are doubtful; see the notes after them.", "values": {"host_band_gap_eV": 3.81, "stable_charges": null, "transition_levels": [{"charges": "+2/+1", "above_valence_band_eV": 0.84, "below_conduction_band_eV": 2.97}, {"charges": "+1/0", "above_valence_band_eV": null, "below_conduction_band_eV": null}, {"charges": "0/-1", "above_valence_band_eV": null, "below_conduction_band_eV": null}]}, "structure": {"cell": {"a": 6.721, "c": 18.9}, "sites": [["In", "6c", 0, 0, 0.1662], ["Br", "18f", 0.0011, 0.3467, 0.418]], "relaxed_in": "r²SCAN+rVV10", "starting_structure": "a calculated one from the Open Quantum Materials Database"}, "ground_state": {"method": "r²SCAN+rVV10", "program": "our DFT code", "energy_above_hull_meV_per_atom": 0, "magnetic_order": "none"}, "notes_on_the_results": {"notes": ["As the Fermi level rises through the gap, the defect's charge seems to go from +2 to +1, then 0, then −1. (+2/+1) lies 0.84 eV above the valence-band top and 2.97 eV below the conduction-band bottom. (+1/0) isn't settled: at a charge of 0, the study in r²SCAN, with self-interaction taken out, traps its electron, and the hybrid binds it less than that study does, and by under 0.6 eV if at all, on a structure from that study. Whatever that state's energy, the charges +1 and −1 cross 3.50 eV above the valence-band top and 0.31 eV below the conduction-band bottom, so the donor level is at least that deep. (0/−1) isn't settled: at a charge of 0, the study in r²SCAN, with self-interaction taken out, traps its electron, and the hybrid binds it less than that study does, and by under 0.6 eV if at all, on a structure from that study. The charge of −1 may not be stable at all, since the state at a charge of 0 may lie lower.", "Counting from the valence-band top, the study from r²SCAN+rVV10's energies, in the same gap, has (+2/+1) at 0.90 eV; (+1/0) at 2.90 eV. That study's energy at a charge of 0 isn't plain r²SCAN's, whose self-interaction tends to spread a carrier. The trapped electron's energy is taken from its orbital, as calculated in the same structure without that carrier. Not all of that study's levels are settled.", "At a charge of +1, it has 3 Br at 2.35 Å. At a charge of +2, with one unpaired electron and 61% of the atoms' spin on one Cu, it has 6 Br at 2.49 to 2.97 Å. At a charge of −1, it has 4 Br at 2.38 to 2.64 Å and 2 In at 2.75 to 2.87 Å.", "With self-interaction taken out, the study in r²SCAN traps an electron 0.90 eV from the conduction-band bottom, at a charge of 0. Methods can differ by half an eV or more on such a carrier, even on one structure.", "These further numbers aren't settled. A state at a charge of 0 isn't counted, since a carrier is bound less than in r²SCAN with its self-interaction taken out. If it is counted, then by HSE06's own states, at +3, +2, +1, 0 and −1, (+1/0) lies 0.37 eV below the conduction-band bottom, and (0/−1) lies 0.25 eV below the conduction-band bottom.", "No starting structure put a second electron into the first one's distortion, so a state with two may lie lower than any here, which would deepen its level or add one.", "HSE06 often makes so wide a gap too narrow, by a few tenths of an eV or, in the widest, by over 2 eV, so levels may lie further from one edge or both than is given, and one just inside the true gap may be missed."], "on_the_method": {"known_error": "This sort of defect wasn't checked systematically, but donors' levels deeper than 0.1 eV were 0.3 eV from measured ones on average, and anion vacancies' 0.5 eV."}}, "run_times": {"this_property": ["Our DFT code, r²SCAN single point, 2 runs (8 atoms): 6 s (50 k-points) and 9 s (196 k-points) on 4 vCPUs (Intel Xeon).", "Our DFT code, r²SCAN single point with band energies, 4 runs (8 atoms): from 6 s (50 k-points, bands at 18 k-points) to 8 s (50 k-points, bands at 41 k-points) on 4 vCPUs (Intel Xeon), summing to 27 s.", "Our DFT code, HSE06 single point with band energies (8 atoms, 25 k-points, bands at 5 k-points): 52 s on 16 vCPUs (Intel Xeon).", "Our DFT code, r²SCAN DFPT Γ-point phonons, permittivity and Born charges with their ground state (8 atoms, 50 k-points, further k-points of its own for the field's response): 34 s on 16 vCPUs (Intel Xeon).", "pydefect, finite-size charge corrections, 28 runs: 1 to 5 s each on 4 vCPUs, summing to 67 s.", "Its runs, timed or not, include those on the perfect crystal, and the semilocal search for the defect's structures."]}}